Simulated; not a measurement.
{"formula": "Cs2KTiF6", "space_group": "Immm", "property": "electronic permittivity and Born charges", "method": {"name": "HSE06 perturbation theory, with the ions held, on the structure from r²SCAN+U (U = 1.4 eV on Ti), in its magnetic order", "program": "dft", "known_error": "In our tests of HSE06 on 15 magnetic insulators, beside four in which it gave no value or didn't finish, the electronic permittivity was typically 6% from the measured one, and no crystal's mean error was much over 10%, except in two compounds of Eu, whose values were 20 and 51% too high."}, "notes": ["The indices and the reflectance, at normal incidence, hold well below the gap and above the vibrations, and the polarisability is by Clausius and Mossotti's relation. A single permittivity is a mean over directions, and the single index and the reflectance follow from the mean electronic permittivity. The principal indices are listed lowest first, and the birefringence is their spread.", "Tensors have x along a and y in the plane of a and b, and a Born tensor is that of the atom at its site's listed position, with a row for each direction of the field. An element's sites are numbered in the structure's order.", "The structure's stability wasn't tested in HSE06.", "The remaining notes are on the crystal's structure and ground state.", "In our tests on five chlorides and bromides, the gap in r²SCAN with a U was up to 1.5 eV too narrow. We have tested no fluoride, whose gap may be several eV too narrow.", "r²SCAN+U can choose the wrong magnetic order, or give one to a crystal that really has none.", "A U can give moments to a compound with one d electron that really has none, as it does the metal SrVO₃, and VO₂, whose ions really pair.", "With a U, an order of the d orbitals can distort a crystal far more than it really does."], "caution": "The crystal's structure or ground state is in some doubt; see the notes after the results.", "structure": {"cell": {"a": 6.371, "b": 6.472, "c": 9.158}, "sites": [["Cs", "4i", 0, 0, 0.2513], ["K", "2b", 0, 0.5, 0.5], ["Ti", "2d", 0.5, 0, 0.5], ["F", "4j", 0.5, 0, 0.2803], ["F", "8n", 0.2142, 0.2798, 0]], "relaxed_in": "r²SCAN+U (U = 1.4 eV on Ti)", "starting_structure": "a measured one from the Crystallography Open Database"}, "values": {"electronic_permittivity": 2.2, "refractive_index": 1.48, "principal_refractive_indices": [1.482, 1.483, 1.486], "birefringence": 0.003, "reflectance_below_the_gap": 0.038, "electronic_polarisability_Å3_per_formula_unit": 12.9, "electronic_permittivity_tensor": [[2.21, 0, 0], [0, 2.2, 0], [0, 0, 2.2]], "born_charges_e": [{"site": "Cs", "mean": 1.32, "tensor": [[1.35, 0, 0], [0, 1.32, 0], [0, 0, 1.31]]}, {"site": "K", "mean": 1.28, "tensor": [[1.28, 0, 0], [0, 1.28, 0], [0, 0, 1.29]]}, {"site": "Ti", "mean": 3.24, "tensor": [[3.25, 0, 0], [0, 3.37, 0], [0, 0, 3.09]]}, {"site": "F1", "mean": -1.19, "tensor": [[-0.94, 0, 0], [0, -0.98, 0], [0, 0, -1.65]]}, {"site": "F2", "mean": -1.2, "tensor": [[-1.34, 0.39, 0], [0.37, -1.33, 0], [0, 0, -0.92]]}]}, "ground_state": {"method": "r²SCAN+U", "program": "dft", "energy_above_hull_meV_per_atom": 0, "magnetic_order": "ferromagnetic", "kind_of_order_is_decided_in_this_method": false}, "notes_on_the_results": {"notes": ["The remaining notes are on the crystal's structure and ground state.", "The crystal's relaxation began in space group Fm-3m with 10 atoms in the primitive cell, and didn't keep that symmetry.", "The magnetic order is undecided, since the lowest states are too close to rank with confidence."]}, "run_times": {"this_property": ["HSE06 single point (10 atoms, 3×3×3 k-mesh, spin-polarised): 45 s on 16 vCPUs (AMD EPYC).", "HSE06 DFPT permittivity and Born charges with their ground state (10 atoms, 3×3×3 k-mesh, further k-points of its own for the field's response, spin-polarised): 2.5 min on 16 vCPUs (AMD EPYC).", "Together these used 53 vCPU-minutes."]}}